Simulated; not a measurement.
{"formula": "Gd2Hf2O5S2", "space_group": "I4/mmm", "property": "effective masses", "method": {"name": "r²SCAN without spin–orbit coupling or phonons, as the bare bands' conductivity masses, averaged over each edge's carriers at 300 K", "program": "The DFT code and BoltzTraP2 26.3.1", "known_error": "We have no test on magnets, whose masses depend strongly on the functional."}, "notes": ["A carrier's mass is the harmonic mean over directions.", "The distance to the next band is the least at one k-point, among the states within 0.1 eV of the edge.", "Spin–orbit coupling on its heavy atoms can change the masses markedly.", "The moments are held in their order, which a real crystal may have lost at 300 K. Another order, even of nearly the same energy, can halve or double a heavy mass.", "Values are capped at 50 mₑ. A heavier mass is only rough, and the interpolation's noise can make it far too light.", "The remaining notes are on the crystal's structure and ground state.", "The gap in r²SCAN is typically 20 to 30% too narrow, by our tests.", "r²SCAN can choose the wrong magnetic order, or give one to a crystal that really has none."], "structure": {"cell": {"a": 3.935, "c": 23.741}, "sites": [["Gd", "4e", 0, 0, 0.3282], ["Hf", "4e", 0, 0, 0.0817], ["O", "2a", 0, 0, 0], ["O", "8g", 0, 0.5, 0.106], ["S", "4e", 0, 0, 0.2066]], "relaxed_in": "r²SCAN", "starting_structure": "a calculated one, made by putting other elements into a structure from the Materials Project or the Crystallography Open Database and relaxing it with the learned potential PET-OMat"}, "values": {"electron_mass_mₑ": 1.1, "electron_masses_by_direction_mₑ": {"in the ab plane": 0.76, "along c": "over 50"}, "electron_density_of_states_mass_mₑ": 1.9, "effective_density_of_conduction_states_at_300_K_per_cm3": 6.3e+19, "distance_to_the_next_conduction_band_of_its_spin_eV": 0.28, "hole_mass_mₑ": 0.81, "hole_masses_by_direction_mₑ": {"in the ab plane": 0.54, "along c": "over 50"}, "hole_density_of_states_mass_mₑ": 2.6, "effective_density_of_valence_states_at_300_K_per_cm3": 1.1e+20, "distance_to_the_next_valence_band_of_its_spin_eV": 0.0}, "ground_state": {"method": "r²SCAN", "program": "dft", "energy_above_hull_meV_per_atom": 8, "magnetic_order": "antiferromagnetic"}, "notes_on_the_results": {"notes": ["Electrons: 0.76 mₑ in the ab plane and 25000 along c, with a harmonic mean of 1.13. Their density-of-states mass, with all bands and valleys, is 1.86 mₑ. At the edge's own wavevector, the next band of its spin lies 0.36 eV higher. Among the states within 0.1 eV of the edge, that vertical distance falls to about 0.28 eV.", "Holes: 0.54 mₑ in the ab plane and over 620 along c, with a harmonic mean of 0.81. Their density-of-states mass, with all bands and valleys, is 2.60 mₑ. Two bands of one spin meet at the edge, to within 5 meV.", "The magnetic cell is twice as large as the crystal's primitive cell. That folds the bands, so the next band can be the same one, brought from another wavevector."]}, "run_times": {"this_property": ["r²SCAN single point with band energies, 7 runs (22 atoms, 100 k-points, spin-polarised): from 21 s (bands at 1 k-point) to 2.2 min (bands at 320 k-points) on 16 vCPUs, summing to 9.0 min.", "BoltzTraP2, band interpolation and Boltzmann transport (22 atoms, 26 bands, 604 irreducible k-points): 77 s on 4 vCPUs (AMD EPYC).", "Together these used 2.5 vCPU-hours."]}}